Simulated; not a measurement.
{"formula": "Rb2MoBr6", "space_group": "Fm-3m", "property": "electric field gradients and quadrupole couplings", "method": {"name": "r²SCAN+U+rVV10 (U = 2.7 eV on Mo)", "program": "dft", "known_error": "In our tests on 74 crystals, none a known magnet or with a U, 83 quadrupole couplings lay typically 10% from the measured ones, but small ones can be far off, and in four salts with nearly degenerate d orbitals Fe's Mössbauer splittings were mostly 1.6 to 3 times too large."}, "notes": ["The gradients are for atoms at rest. Vzz is the tensor's principal value of largest size. A coupling is the size of eQVzz/h, for the isotope's tabulated quadrupole moment Q (Stone, IAEA, INDC(NDS)-0833, 2021).", "The gradients are those of the magnetic state, whose order, uneven filling of the orbitals or slight distortion can give a site a gradient or an asymmetry that the structure's symmetry forbids. Where it makes a site's atoms differ, the largest is given. An NQR line leaves out the hyperfine field of that order, which would split it.", "The remaining notes are on the crystal's structure and ground state.", "r²SCAN+U+rVV10 can choose the wrong magnetic order, or give one to a crystal that really has none."], "caution": "The crystal's structure or ground state is in some doubt; see the notes after the results.", "structure": {"cell": {"a": 10.456}, "sites": [["Rb", "8c", 0.25, 0.25, 0.25], ["Mo", "4a", 0, 0, 0], ["Br", "24e", 0.2443, 0, 0]], "relaxed_in": "r²SCAN+U+rVV10 (U = 2.7 eV on Mo)", "starting_structure": "a calculated one from the Materials Project"}, "values": {"sites": {"Rb": {"Vzz_1e21_V_per_m2": 0.53, "asymmetry": 0.0, "isotope": "87Rb", "quadrupole_coupling_size_MHz": 1.69, "highest_NQR_line_MHz": 0.847}, "Mo": {"Vzz_1e21_V_per_m2": 14.9, "asymmetry": 0.0, "isotope": "95Mo", "quadrupole_coupling_size_MHz": 7.91, "highest_NQR_line_MHz": 2.37}, "Br": {"Vzz_1e21_V_per_m2": 25.0, "asymmetry": 0.33, "Vzz_axis": "along ⟨100⟩ (towards a neighbouring Mo)", "isotope": "79Br", "quadrupole_coupling_size_MHz": 186, "highest_NQR_line_MHz": 94.9}}}, "ground_state": {"method": "r²SCAN+U+rVV10", "program": "dft", "energy_above_hull_meV_per_atom": 3, "magnetic_order": "ferromagnetic", "kind_of_order_is_decided_in_this_method": false}, "notes_on_the_results": {"notes": ["By Löwdin's projections, Br's p orbital along the axis of Vzz holds 1.65 electrons, and the two across it 1.90 each on average. These counts move charge from anions to cations, so they compare only between sites with like neighbours, and to about 0.03 electron. In our tests such counts followed large changes of a gradient, but not always those of about 10%.", "The remaining notes are on the crystal's structure and ground state.", "The magnetic order is undecided, since the lowest states are too close to rank with confidence. The spins lie 7.4 Å or more apart and hardly couple, so they would be paramagnetic at all but the lowest temperatures.", "The gap depends on the order: in r²SCAN+U+rVV10 and on the same k-points, another state, with opposed spins and no net moment, has a gap that is 0.25 eV wider.", "The electrons with a U may settle in several states, and this is the lowest that a search found in this cell.", "The gap in r²SCAN+U+rVV10 may be too narrow, but a U on Mo or W can also open a gap in a crystal that is really a metal."]}, "run_times": {"this_property": ["r²SCAN+U+rVV10 single point with electric field gradients (9 atoms, 128 k-points, spin-polarised): 46 s on 4 vCPUs (Intel Xeon).", "r²SCAN+U+rVV10 single point (9 atoms, 128 k-points, spin-polarised): 49 s on 4 vCPUs (Intel Xeon).", "Together these used 6.3 vCPU-minutes."]}}